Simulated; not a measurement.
{"formula": "BaCu3Si", "space_group": "P4/nmm", "property": "relaxed structure and formation energy", "method": {"name": "r²SCAN", "program": "dft", "known_error": "On alloys and other crystals with few anions or none in our tests, it missed measured formation enthalpies by 0.05 eV per atom and volumes by 1.5% on average. Its competing phases and elements may have used any of our builds. Put on one zero, their energies agreed within 0.13 meV per atom in nine of ten, but about one magnetic run in fifty ended in another state."}, "notes": ["A learned potential took the relaxation's first steps, and DFT finished it. No distortion of lower symmetry was looked for, except any that an order of spins or orbitals brings, so the crystal may be unstable against one.", "The hull is built from a list of measured and predicted phases of these elements, in the same method. Most of those were relaxed by a learned potential and then loosely by DFT, which in a few left the potential's cell as it was.", "In our tests the cohesive energies of 22 transition metals missed by 0.4 eV per atom on average, and a compound carries its elements' errors in proportion.", "The states at the Fermi level are averaged over about 0.1 eV.", "A label such as Cu1 counts that element's sites, in the structure's order.", "The formation energy is relative to bcc Ba, fcc Cu and diamond Si.", "Our list of phases has no other structure of this formula, so none was compared."], "structure": {"origin_choice": 2, "cell": {"a": 6.1, "c": 5.11}, "sites": [["Ba", "2a", 0.75, 0.25, 0], ["Cu", "2c", 0.25, 0.25, 0.2262], ["Cu", "4e", 0, 0, 0.5], ["Si", "2c", 0.25, 0.25, 0.7069]], "relaxed_in": "r²SCAN", "before_relaxation": {"source": "a guess, made by putting other elements into a structure that a learned potential had relaxed, and scaling its cell", "space_group": "P4/nmm", "origin_choice": 2, "cell": {"a": 6.12, "c": 5.046}, "sites": [["Ba", "2a", 0.75, 0.25, 0], ["Cu", "2c", 0.25, 0.25, 0.2161], ["Cu", "4e", 0, 0, 0.5], ["Si", "2c", 0.25, 0.25, 0.7275]]}}, "values": {"formation_energy_eV_per_atom": -0.139, "energy_above_hull_meV_per_atom": 97, "cohesive_energy_eV_per_atom": 3.82, "band_gap_eV": 0.0, "states_at_fermi_level_per_eV_per_atom": 0.43, "unenhanced_sommerfeld_coefficient_mJ_per_K2_per_mol_of_atoms": 1.02, "density_g_per_cm3": 6.22, "volume_Å3_per_atom": 19.01, "magnetic_order": "none", "dimensions_of_bonding": 3, "is_polar": false, "nearest_neighbours_Å": {"Cu–Si": 2.4, "Ba–Cu": 3.26}, "neighbours": {"Ba": "12 Cu (4 at 3.26 and 8 at 3.34 Å) and 4 Si at 3.40 Å", "Cu1": "2 Si at 2.46 and 2.65 Å, 4 Cu at 2.57 Å and 4 Ba at 3.26 Å", "Cu2": "2 Si at 2.40 Å, 6 Cu (2 at 2.57 and 4 at 3.05 Å) and 4 Ba at 3.34 Å", "Si": "6 Cu (4 at 2.40, 1 at 2.46 and 1 at 2.65 Å) and 4 Ba at 3.40 Å"}, "lowest_mixture_of_other_formulas": [{"formula": "BaCu2Si", "space_group": "P6_3/mmc", "share_of_atoms": 0.8, "formation_energy_eV_per_atom": -0.295, "structure_is_from": "Alexandria"}, {"formula": "Cu", "share_of_atoms": 0.2}], "energy_above_that_mixture_meV_per_atom": 97}, "notes_on_the_results": {"notes": ["No lower state came from starting with parallel spins."]}, "run_times": {"relaxation_and_ground_state": ["The learned potential PET-MAD, first guess at the structure, which DFT may not use (10 atoms): 20 s on 4 vCPUs (AMD EPYC).", "r²SCAN single point, 5 runs (10 atoms): from 11 s (160 k-points, light settings) to 20 s (448 k-points) on 4 vCPUs (AMD EPYC), summing to 76 s.", "r²SCAN relaxation, 2 runs (10 atoms): 21 s (180 k-points, 5 steps) and 30 s (200 k-points, 7 steps) on 4 vCPUs (AMD EPYC).", "r²SCAN relaxation (10 atoms, 448 k-points, 5 steps): 15 s on 16 vCPUs (AMD EPYC).", "r²SCAN single point with band energies (10 atoms, 250 k-points, bands at 138 k-points): 17 s on 16 vCPUs (AMD EPYC).", "Together these used 18 vCPU-minutes."]}}